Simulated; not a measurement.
{"subject": "A step of wet etching: the Mo–O bond of MoO₂(OH)–OMoO₂OH, attacked in water by H₃PO₄, with 3 further water molecules", "context": "The cluster is a free molecule that stands for one site of MoO₃, as on the metal in an oxidising bath, with no lattice to hold it. A metal starts with at most four neighbours here, fewer than it has in many solids, and so may react far more easily than its film. Its levels include its uptake of water, which is taken to be fast, so they aren't like for like with a nonmetal's. It can take up only the case's own few waters, which it shares with any second metal, so it may still have too few. The etchant is met in hot phosphoric acid. Clusters and etchants are crossed systematically, so this needn't be a workable etch, and one step's rate isn't a film's etch rate.", "cluster_smiles": "[O]=[Mo](=[O])([OH])[O:2][Mo:1](=[O])(=[O])[OH]", "etchant_smiles": "[OH:3]P(O)(O)=O", "numbered_atoms": "1 is the centre, 2 leaves it, and 3 or an atom like it attacks. Protons on N, O, S and halogens are free to move, so the names are of the starting forms.", "total_charge": 0, "method": {"search": "A learned potential (OrbMol-v2), with a correction for the solvent that we fitted to DFT, searched at random for the complexes, intermediates and saddles, with protons passing directly or by way of the other molecules. It kept only paths on which the named etchant breaks the named bond, though a water may bind the centre too, and which leave the cluster's other bonds whole. So an attack by another of the molecules, on another bond or on a capping group may be faster. It also left out structures with a further bridge to a metal, which can be much lower. Most of that search ran on a quicker network that we taught to copy the potential, which then refined the lowest. A second search tried more of the waters on each metal, and other ways of sharing them and their protons, at the minima and saddles of the likelier paths, and a third did so again at those that then seemed to decide the barrier. DFT converged those that seemed clearly lower, and ωB97M-V chose among them. B3LYP-D4 binds each of a metal's ligands about 10 kJ/mol more weakly than ωB97M-V. That, and its liking for H₃O⁺, were then allowed for in choosing those forms, the paths and the side wells. All structures are closed shells, so no path by way of radicals, or of the solid's own electrons and holes, was searched.", "structures_and_vibrations": "B3LYP-D4 in PySCF, in a C-PCM continuum of water with SMD's radii (but at least 2 Å for metals), then converged the lowest candidates, followed each saddle downhill to both its ends by relaxations in short steps, and gave the vibrations, by differences of its forces. Its basis is def2-SVP on H to F, and def2-TZVP on heavier atoms without the main groups' f functions, with diffuse functions on N, chalcogens and halogens. Every structure, vibration and energy here is from DFT or beyond. ", "energies": "Final energies are single points by PySCF, in the def2-TZVPD basis with density fitting, in SMD's continuum of water at 25 °C, with SMD18's radii for Br and I and at least 2 Å for each metal. Elements past Kr have def2's scalar-relativistic core potentials, and there is no other relativity, no spin–orbit coupling and no counterpoise correction. The second continuum is C-PCM, with 1.2 times the van der Waals radii (1.32 Å for H, and at least 2.4 Å for metals) and no surface tensions. The values in a vacuum are on the same structures. There most ions with two or more negative charges don't bind their last electrons, which only the basis holds in. CCSD(T) is a composite estimate of its basis limit in a vacuum, with ωB97M-V's solvation energy added: Hartree–Fock in quadruple zeta, MP2's correlation extrapolated from triple and quadruple zeta (both by PySCF), and Psi4's DLPNO-CCSD(T) less its local MP2 in triple zeta, with its normal cut-offs, but for a tight one on pairs and looser ones on triples. The bases are jun-cc-pV(n+d)Z for H, B to F and Al to Cl, cc-pwCVnZ for the d block, and aug-cc-pwCVnZ less its highest diffuse shell for the heavier p block, with core potentials from Cu on. The d block's outer cores and the heavier p block's d shells are correlated, and other cores are frozen. On 14 small reactions of ours, the local approximation was 0.014 eV (0.6% of their mean size) from canonical CCSD(T) on average, and at most 0.04 eV (3%), and bound every complex a little too weakly.", "charges_and_bond_orders": "Charges, Wiberg's bond orders (both in intrinsic atomic orbitals) and frontier levels are ωB97M-V's in SMD. Atoms are numbered by their lines in that point's own structure, and angles are in degrees.", "free_energies": "A free energy adds to each method's energy the zero-point and thermal terms of a rigid rotor and harmonic oscillator, with Grimme's free-rotor entropy for soft modes, at 1 mol/L. Each state is the lowest arrangement that was found for it, with no symmetry number or entropy of conformers, so values are for one bond. Changes of conformer and of hydrogen bonds, the moves of protons away from an intermediate's centre or within the reactants' and products' complexes, and a metal's uptake of water are all taken to be fast.", "barriers_and_rates": "The barrier is the largest rise in free energy along the path, from the separate reactants, their complex, or any intermediate that is reached before that rise's top. B3LYP-D4, with estimated thermal terms, judges which minima off the path are so reached. But where such a minimum seemed deep enough to raise the barrier, and its way in lay within about 30 kJ/mol of that top, ωB97M-V at 25 °C settles it for all methods. Every method's barrier is along the path that is lowest by ωB97M-V, which needn't be its own lowest. Rates are Eyring's, with no tunnelling or recrossing. The continuum is that of pure water at 25 °C at every temperature, which is a rough stand-in for a hot or concentrated bath, and its own entropy is counted in the energy. Bringing molecules together costs a gas's entropy here, so a barrier from the separate reactants probably grows too fast with temperature, by roughly 15 kJ/mol in 100 K, and these rates give no reliable activation energy."}, "known_errors": "These calculations missed their check against measurements, in every method. On 31 measured rates of molecules in water, ωB97M-V's barriers are 13 kJ/mol (17%) off on average, which is over a hundredfold in rate. It orders 49 of 53 clearly different pairs of molecules' rates rightly, but its differences are about as far off as the measured ones are large. Against 19 etch rates of Si, Ge and their compounds, each taken as one site's barrier, it's 27 kJ/mol (30%) off, and orders only 16 of 21 clear pairs rightly, so it doesn't predict selectivities. Its 22 activation energies are 30 kJ/mol (51%) too low on average. No molecule tested an oxidation, fluoride's attack on Si, or any bond of Si or Ge but Si–O, and nothing tested HfO₂, ZrO₂, a low-k film or any III–V compound but AlN. For metals, ωB97M-V's barriers are 15 kJ/mol (29%) too low on average for eight exchanges on dissolved Al and Ga. Against nine etch rates of metals' oxides they are 44 (54%) too low, and order only 8 of 14 clear pairs rightly. In our own tests, three new searches in place of the one, with an earlier and less thorough way of following them up, moved 102 barriers by 4 kJ/mol (6%) on average, 13 of them by over 10, and by at most 26. Converging and vibrating the structures again in a triple-zeta basis on every atom moved 21 smaller cases' barriers by 1.2 kJ/mol (1.4%) on average, and by at most 4. The forces leave out the grid's response. Adding it, on a finer grid, moved 34 structures' free energies by 0.3 kJ/mol on average (0.4% of a typical barrier), and by at most 3.", "separate_reactants": {"about": "The zero of every level is the cluster alone at 1 mol/L, and the etchant together with its waters at 1 mol/L, each in the continuum. Its metal has taken up no more water there, so the other levels include any that it then binds.", "cluster": {"centre": "Mo6", "centre's_charge": 1.97, "centre's_neighbours": [{"atoms": "Mo6–O5", "group": "O(Mo), which leaves", "length_ang": 1.88, "bond_order": 0.76, "charge": -0.8, "hydrogen_bonds_accepted": 0}, {"atoms": "Mo6–O7", "group": "O", "length_ang": 1.697, "bond_order": 1.72, "charge": -0.62, "hydrogen_bonds_accepted": 0, "angle_from_the_leaving_atom": 110}, {"atoms": "Mo6–O8", "group": "O", "length_ang": 1.695, "bond_order": 1.73, "charge": -0.61, "hydrogen_bonds_accepted": 0, "angle_from_the_leaving_atom": 108}, {"atoms": "Mo6–O9", "group": "OH", "length_ang": 1.867, "bond_order": 0.87, "charge": -0.77, "hydrogen_bonds_accepted": 0, "angle_from_the_leaving_atom": 111}], "highest_filled_eV": -11.493, "lowest_empty_eV": -0.696, "imaginary_modes_counted_as_real_per_cm": ["28i"]}, "etchant_with_its_waters": {"molecules": "H₃PO₄ + 3 H₂O", "highest_filled_eV": -11.023, "imaginary_modes_counted_as_real_per_cm": ["14i"]}}, "mechanism": "binding first: the metal takes a new group, beside its waters or in place of one, and the bond breaks afterwards", "lowest_path_found": [{"point": "the reactants' complex", "molecules": "Mo₂HO₇⁻ + H₃PO₄ + H₃O⁺ + 2 H₂O", "free_energy_at_25_C_kJ_per_mol": {"ωB97M-V": 10.6, "PBE0-D3(BJ)": -17.6, "r²SCAN-D4": -17.7, "LC-ωPBE-D3(BJ)": 1.4, "ωB97M-V in C-PCM": 9.0}, "energy_without_thermal_terms_by_ωB97M-V_kJ_per_mol": -68.1, "centre": "Mo6", "centre's_charge": 1.97, "centre's_neighbours": [{"atoms": "Mo6–O5", "group": "O(Mo), which leaves", "length_ang": 1.856, "bond_order": 0.84, "charge": -0.81, "hydrogen_bonds_accepted": 0}, {"atoms": "Mo6–O7", "group": "O", "length_ang": 1.698, "bond_order": 1.73, "charge": -0.62, "hydrogen_bonds_accepted": 0, "angle_from_the_leaving_atom": 110}, {"atoms": "Mo6–O8", "group": "O", "length_ang": 1.718, "bond_order": 1.58, "charge": -0.66, "hydrogen_bonds_accepted": 1, "angle_from_the_leaving_atom": 109}, {"atoms": "Mo6–O9", "group": "OH", "length_ang": 1.851, "bond_order": 0.92, "charge": -0.75, "hydrogen_bonds_accepted": 1, "angle_from_the_leaving_atom": 110}]}, {"point": "saddle 1", "what": "Between the two ends of its descents, Mo6–O13 forms and H22 moves from O13 to O16.", "unstable_mode_per_cm": "478i", "that_mode_mostly_changes": ["O16–H22", "O13–H22"], "free_energy_at_25_C_kJ_per_mol": {"ωB97M-V": 19.8, "PBE0-D3(BJ)": 18.4, "r²SCAN-D4": 6.5, "LC-ωPBE-D3(BJ)": 15.2, "ωB97M-V in C-PCM": 4.9}, "energy_without_thermal_terms_by_ωB97M-V_kJ_per_mol": -52.1, "centre": "Mo6", "centre's_charge": 1.88, "centre's_neighbours": [{"atoms": "Mo6–O5", "group": "O(Mo), which leaves", "length_ang": 1.987, "bond_order": 0.53, "charge": -0.79, "hydrogen_bonds_accepted": 0}, {"atoms": "Mo6–O7", "group": "O", "length_ang": 1.697, "bond_order": 1.76, "charge": -0.58, "hydrogen_bonds_accepted": 0, "angle_from_the_leaving_atom": 98}, {"atoms": "Mo6–O8", "group": "O", "length_ang": 1.702, "bond_order": 1.75, "charge": -0.59, "hydrogen_bonds_accepted": 0, "angle_from_the_leaving_atom": 97}, {"atoms": "Mo6–O9", "group": "OH", "length_ang": 1.913, "bond_order": 0.78, "charge": -0.81, "hydrogen_bonds_accepted": 0, "angle_from_the_leaving_atom": 151}, {"atoms": "Mo6–O13", "group": "OH(P)", "length_ang": 2.564, "bond_order": 0.11, "charge": -0.92, "hydrogen_bonds_accepted": 0, "angle_from_the_leaving_atom": 78}, {"atoms": "Mo6–O17", "group": "OH₂", "length_ang": 2.253, "bond_order": 0.25, "charge": -0.76, "hydrogen_bonds_accepted": 0, "angle_from_the_leaving_atom": 79}], "other_changing_bonds": [{"atoms": "O13–H22", "length_ang": 1.182, "bond_order": 0.43}, {"atoms": "O16–H22", "length_ang": 1.229, "bond_order": 0.39}]}, {"point": "intermediate 1", "what": "an intermediate with the bond whole, and a new group other than water on the metal", "molecules": "Mo₂H₇PO₁₂ + 2 H₂O", "free_energy_at_25_C_kJ_per_mol": {"ωB97M-V": -14.3, "PBE0-D3(BJ)": -16.3, "r²SCAN-D4": -25.2, "LC-ωPBE-D3(BJ)": -18.4, "ωB97M-V in C-PCM": -42.4}, "energy_without_thermal_terms_by_ωB97M-V_kJ_per_mol": -98.8, "centre": "Mo6", "centre's_charge": 1.89, "centre's_neighbours": [{"atoms": "Mo6–O5", "group": "O(Mo), which leaves", "length_ang": 1.882, "bond_order": 0.8, "charge": -0.8, "hydrogen_bonds_accepted": 0}, {"atoms": "Mo6–O7", "group": "O", "length_ang": 1.697, "bond_order": 1.79, "charge": -0.57, "hydrogen_bonds_accepted": 0, "angle_from_the_leaving_atom": 101}, {"atoms": "Mo6–O8", "group": "O", "length_ang": 1.702, "bond_order": 1.76, "charge": -0.58, "hydrogen_bonds_accepted": 0, "angle_from_the_leaving_atom": 102}, {"atoms": "Mo6–O14", "group": "O(P)", "length_ang": 2.098, "bond_order": 0.33, "charge": -0.99, "hydrogen_bonds_accepted": 0, "angle_from_the_leaving_atom": 91}, {"atoms": "Mo6–O16", "group": "OH₂", "length_ang": 2.337, "bond_order": 0.19, "charge": -0.76, "hydrogen_bonds_accepted": 0, "angle_from_the_leaving_atom": 85}, {"atoms": "Mo6–O17", "group": "OH₂", "length_ang": 2.193, "bond_order": 0.3, "charge": -0.71, "hydrogen_bonds_accepted": 0, "angle_from_the_leaving_atom": 161}]}, {"point": "saddle 2", "what": "Between the two ends of its descents, Mo6–O5 breaks.", "unstable_mode_per_cm": "72i", "that_mode_mostly_changes": ["O5–Mo6"], "free_energy_at_25_C_kJ_per_mol": {"ωB97M-V": 21.4, "PBE0-D3(BJ)": 15.2, "r²SCAN-D4": 6.1, "LC-ωPBE-D3(BJ)": 16.3, "ωB97M-V in C-PCM": 1.0}, "energy_without_thermal_terms_by_ωB97M-V_kJ_per_mol": -51.8, "centre": "Mo6", "centre's_charge": 1.9, "centre's_neighbours": [{"atoms": "Mo6–O5", "group": "O(Mo), which leaves", "length_ang": 3.118, "bond_order": 0.04, "charge": -0.76, "hydrogen_bonds_accepted": 1}, {"atoms": "Mo6–O7", "group": "O", "length_ang": 1.691, "bond_order": 1.78, "charge": -0.57, "hydrogen_bonds_accepted": 0, "angle_from_the_leaving_atom": 160}, {"atoms": "Mo6–O8", "group": "O", "length_ang": 1.7, "bond_order": 1.76, "charge": -0.59, "hydrogen_bonds_accepted": 0, "angle_from_the_leaving_atom": 93}, {"atoms": "Mo6–O9", "group": "OH", "length_ang": 1.877, "bond_order": 0.87, "charge": -0.77, "hydrogen_bonds_accepted": 0, "angle_from_the_leaving_atom": 72}, {"atoms": "Mo6–O14", "group": "O(P)", "length_ang": 2.008, "bond_order": 0.47, "charge": -0.95, "hydrogen_bonds_accepted": 0, "angle_from_the_leaving_atom": 75}, {"atoms": "Mo6–O17", "group": "OH₂", "length_ang": 2.274, "bond_order": 0.23, "charge": -0.73, "hydrogen_bonds_accepted": 0, "angle_from_the_leaving_atom": 64}]}, {"point": "the products' complex", "molecules": "MoH₈PO₉⁺ + MoHO₄⁻ + H₂O", "free_energy_at_25_C_kJ_per_mol": {"ωB97M-V": -1.7, "PBE0-D3(BJ)": 1.2, "r²SCAN-D4": -11.3, "LC-ωPBE-D3(BJ)": -4.1, "ωB97M-V in C-PCM": -20.5}, "energy_without_thermal_terms_by_ωB97M-V_kJ_per_mol": -76.6, "centre": "Mo6", "centre's_charge": 1.9, "centre's_neighbours": [{"atoms": "Mo6–O5", "group": "O(Mo), which leaves", "length_ang": 4.365, "bond_order": 0, "charge": -0.78, "hydrogen_bonds_accepted": 2}, {"atoms": "Mo6–O7", "group": "O", "length_ang": 1.695, "bond_order": 1.79, "charge": -0.56, "hydrogen_bonds_accepted": 0}, {"atoms": "Mo6–O8", "group": "O", "length_ang": 1.706, "bond_order": 1.72, "charge": -0.59, "hydrogen_bonds_accepted": 1}, {"atoms": "Mo6–O9", "group": "OH", "length_ang": 1.895, "bond_order": 0.83, "charge": -0.78, "hydrogen_bonds_accepted": 0}, {"atoms": "Mo6–O14", "group": "O(P)", "length_ang": 2.059, "bond_order": 0.41, "charge": -0.96, "hydrogen_bonds_accepted": 0}, {"atoms": "Mo6–O15", "group": "OH₂", "length_ang": 2.311, "bond_order": 0.21, "charge": -0.75, "hydrogen_bonds_accepted": 0}, {"atoms": "Mo6–O17", "group": "OH₂", "length_ang": 2.286, "bond_order": 0.22, "charge": -0.73, "hydrogen_bonds_accepted": 0}]}], "barrier": {"at_25_C_kJ_per_mol": {"ωB97M-V": 35.7, "PBE0-D3(BJ)": 36.0, "r²SCAN-D4": 31.3, "LC-ωPBE-D3(BJ)": 34.7, "ωB97M-V in C-PCM": 43.4}, "range_over_the_methods_kJ_per_mol": 12.1, "that_range_as_percent_of_ωB97M-V's_barrier": 34, "by_ωB97M-V_it_runs": "from intermediate 1 to saddle 2", "its_parts_by_ωB97M-V_kJ_per_mol": {"energy_in_a_vacuum": 9.0, "the_continuum": 38.0, "zero_point_energy": -9.9, "thermal_enthalpy": 0.3, "minus_T_times_entropy": -1.7}, "the_same_rise_by_the_structures'_B3LYP-D4_kJ_per_mol": 41.0}, "rates": [{"celsius": 25, "barrier_by_ωB97M-V_kJ_per_mol": 35.7, "log10_of_the_rate_per_second_with_1_mol_per_L_of_etchant": {"ωB97M-V": 6.5, "PBE0-D3(BJ)": 6.5, "r²SCAN-D4": 7.3, "LC-ωPBE-D3(BJ)": 6.7, "ωB97M-V in C-PCM": 5.2}}, {"celsius": 80, "barrier_by_ωB97M-V_kJ_per_mol": 35.8, "log10_of_the_rate_per_second_with_1_mol_per_L_of_etchant": {"ωB97M-V": 7.6, "PBE0-D3(BJ)": 7.6, "r²SCAN-D4": 8.2, "LC-ωPBE-D3(BJ)": 7.7, "ωB97M-V in C-PCM": 6.4}}, {"celsius": 160, "barrier_by_ωB97M-V_kJ_per_mol": 53.5, "log10_of_the_rate_per_second_with_1_mol_per_L_of_etchant": {"ωB97M-V": 6.5, "PBE0-D3(BJ)": 7.0, "r²SCAN-D4": 8.4, "LC-ωPBE-D3(BJ)": 7.1, "ωB97M-V in C-PCM": 7.7}}], "net_reaction": {"about": "That bond's reaction with the neutral reagent, between separate molecules in the continuum with no explicit water, each at 1 mol/L but for water, which is pure. Against eight measured equilibria, ωB97M-V's net reactions are 28 kJ/mol (109%) too favourable for the four in which HF replaces a borate's OH, and 6 (47%) off on average for the rest.", "smiles": "O=P(O)(O)O + [O]=[Mo](=[O])([OH])[O][Mo](=[O])(=[O])[OH] >> O=P(O)(O)[O][Mo](=[O])(=[O])[OH] + [O]=[Mo](=[O])([OH])[OH]", "free_energy_at_25_C_kJ_per_mol": {"ωB97M-V": 11.1, "PBE0-D3(BJ)": 13.2, "r²SCAN-D4": 13.8, "LC-ωPBE-D3(BJ)": 11.1, "CCSD(T)": 18.6, "ωB97M-V in C-PCM": 16.7}, "energy_without_thermal_terms_by_ωB97M-V_kJ_per_mol": 11.8}, "other_saddles_or_held_points": {"about": "These are the structures' own B3LYP-D4 energies, with no thermal terms, above the reactants' complex. None is on the paths above.", "list": [{"between": ["intermediate 1", "an intermediate with the bond whole, and a new group other than water on the metal"], "is_a_saddle": true, "energy_kJ_per_mol": 44.9, "changing_bonds_ang": ["O–H 1.17", "O–H 1.24"]}, {"between": ["the products' complex", "an intermediate with the bond whole, and a new group other than water on the metal"], "is_a_saddle": false, "energy_kJ_per_mol": 48.1, "changing_bonds_ang": ["O–Mo 3.58"]}, {"between": ["intermediate 1", "an intermediate with the bond whole, and a new group other than water on the metal"], "is_a_saddle": true, "energy_kJ_per_mol": 58.7, "changing_bonds_ang": ["O–H 1.19", "O–H 1.22"]}]}, "starts_in_the_search": 9808, "series": ["MO₂(OH)–OMO₂OH, in which what changes is the element M", "MoO₂(OH)–OMoO₂OH with each etchant"], "structures_ang": {"the separate cluster": ["O 0.013 0.832 -2.370", "Mo 0.244 -0.690 -1.662", "O 1.974 -1.318 -1.981", "O -0.847 -1.778 -2.377", "O -0.124 -0.597 0.179", "Mo -0.273 0.577 1.640", "O 0.750 1.913 1.423", "O 0.221 -0.248 3.037", "O -2.016 1.222 1.820", "H 2.702 -0.685 -2.125", "H -2.645 0.774 2.417"], "the reactants' complex": ["O 3.226 -2.426 1.509", "Mo 1.713 -1.664 1.223", "O 0.761 -1.734 2.665", "O 1.981 0.021 0.787", "O 0.785 -2.579 -0.179", "Mo -0.598 -2.335 -1.391", "O -1.262 -3.841 -1.810", "O 0.013 -1.583 -2.810", "O -1.926 -1.282 -0.647", "O 0.479 2.040 1.241", "P -1.027 1.942 0.859", "O -1.402 3.474 0.818", "O -1.264 1.230 -0.445", "O -1.864 1.340 2.018", "O -1.926 -1.168 2.223", "O 2.668 1.309 -1.495", "O 0.355 1.080 -2.445", "H -2.033 -1.458 1.295", "H -1.739 -0.286 -0.580", "H 1.056 1.214 1.069", "H -2.343 3.670 0.662", "H 2.588 0.789 -0.657", "H -1.897 0.294 2.106", "H -1.003 -1.421 2.454", "H 3.335 0.851 -2.031", "H 1.338 1.189 -2.083", "H -0.275 1.209 -1.653", "H 0.258 0.124 -2.704"], "saddle 1": ["O 2.620 1.739 -0.654", "Mo 1.011 2.291 -0.385", "O 0.503 2.084 1.409", "O 0.937 3.953 -0.749", "O -0.150 1.396 -1.452", "Mo -0.810 -0.319 -2.209", "O -1.815 0.331 -3.412", "O 0.634 -0.751 -3.000", "O -1.509 -2.085 -1.982", "O 0.662 -3.007 1.546", "P 0.066 -1.574 1.233", "O 0.826 -0.559 2.211", "O 0.519 -1.104 -0.162", "O -1.401 -1.613 1.427", "O -2.353 2.317 0.845", "O 2.857 -0.921 -0.712", "O -2.276 0.012 -0.531", "H -1.493 2.308 1.308", "H -2.441 -2.165 -1.717", "H 1.628 -3.097 1.452", "H 0.718 -0.735 3.163", "H 1.672 -1.054 -0.416", "H -3.022 2.271 1.545", "H 0.666 1.198 1.817", "H 3.411 -1.270 0.007", "H 2.971 0.067 -0.706", "H -2.126 -0.622 0.217", "H -2.306 0.909 -0.095"], "intermediate 1": ["O 4.711 -1.254 0.558", "Mo 3.023 -1.260 0.213", "O 2.315 -2.709 0.872", "O 2.789 -1.222 -1.524", "O 2.199 0.245 1.010", "Mo 0.759 1.451 0.898", "O 1.261 2.451 -0.378", "O 0.979 2.398 2.295", "O -2.418 2.340 -1.590", "O -1.879 -0.104 -2.308", "P -0.644 -0.666 -1.549", "O -0.986 -2.138 -1.181", "O 0.515 -0.657 -2.591", "O -0.322 0.118 -0.309", "O -0.346 -2.588 1.255", "O -0.322 -0.042 2.334", "O -1.284 2.247 0.862", "H -0.374 -0.973 2.003", "H -2.002 3.017 -2.152", "H -3.365 2.558 -1.578", "H -0.730 -3.345 1.723", "H -1.383 3.119 1.279", "H -2.115 0.859 -2.094", "H 0.629 -2.757 1.181", "H 0.069 -0.089 3.220", "H -0.789 -2.385 -0.203", "H -1.715 2.299 -0.034", "H 1.427 -0.915 -2.211"], "saddle 2": ["O -0.248 -3.231 0.359", "Mo -0.336 -2.342 1.840", "O -1.622 -3.081 3.017", "O 1.198 -2.352 2.646", "O -0.712 -0.666 1.455", "Mo 1.974 0.521 0.407", "O 3.184 1.649 0.051", "O 2.513 -0.976 -0.189", "O 2.161 0.194 2.247", "O -1.141 1.949 -2.388", "P -0.700 0.609 -1.735", "O -0.705 -0.400 -2.898", "O -1.734 0.220 -0.649", "O 0.684 0.754 -1.114", "O -0.709 3.747 -0.536", "O -0.016 -2.734 -2.314", "O 0.491 2.018 1.263", "H -2.465 -3.406 2.655", "H 1.935 -0.726 2.538", "H -1.040 2.731 -1.753", "H -0.109 4.467 -0.796", "H -1.345 -0.159 0.235", "H -0.414 -1.387 -2.652", "H -1.497 4.186 -0.174", "H 0.925 -2.859 -2.516", "H -0.099 -2.906 -1.342", "H 0.055 2.646 0.634", "H -0.227 1.536 1.710"], "the products' complex": ["O -3.717 2.283 2.314", "Mo -2.520 1.292 1.590", "O -1.089 0.903 2.792", "O -3.234 -0.210 1.066", "O -1.852 2.100 0.173", "Mo 1.960 0.006 -0.193", "O 2.116 0.485 -1.812", "O 2.554 -1.593 -0.145", "O 3.386 0.924 0.653", "O -1.466 0.750 -2.048", "P -1.024 -0.667 -1.559", "O -0.516 -1.401 -2.808", "O -2.266 -1.450 -1.029", "O -0.005 -0.560 -0.438", "O 1.214 -0.310 1.971", "O 1.464 -2.912 -2.500", "O 0.903 1.975 0.289", "H -1.005 1.395 3.627", "H 3.539 1.863 0.450", "H -1.681 1.365 -1.275", "H 1.075 -1.246 2.185", "H -2.695 -1.036 -0.209", "H 1.932 -2.617 -1.691", "H 0.382 0.154 2.248", "H 1.202 -3.831 -2.327", "H 0.300 -2.055 -2.682", "H -0.080 2.029 0.209", "H 1.122 2.365 1.150"]}, "run_times": ["search by a learned potential (OrbMol-v2) plus a model of solvation (28 atoms): 736 s on 32 vCPUs (AMD EPYC).", "convergence of saddles, with the descents to their ends, by B3LYP-D4 in C-PCM water, in PySCF, 8 runs (28 atoms): 446 to 5,187 s each on 16 vCPUs (AMD EPYC, Intel Xeon).", "relaxation of the lowest candidates by B3LYP-D4 in C-PCM water, in PySCF, 9 runs (28 atoms): 235 to 1,308 s each on 16 vCPUs (AMD EPYC, Intel Xeon).", "search by a learned potential (OrbMol-v2) plus a model of solvation, 6 runs (11 to 28 atoms): 102 to 1,367 s each on 16 vCPUs (AMD EPYC, Intel Xeon).", "vibrations by B3LYP-D4 in C-PCM water, in PySCF, 7 runs (28 atoms): 1,109 to 1,671 s each on 32 vCPUs (AMD EPYC, Intel Xeon).", "def2-TZVPD single points in PySCF, in four functionals in SMD water, and in ωB97M-V also in C-PCM and a vacuum, 12 runs (28 atoms): 1,428 to 2,284 s each on 8 vCPUs (AMD EPYC, Intel Xeon).", "relaxation of the lowest candidates by B3LYP-D4 in C-PCM water, in PySCF, 2 runs (11 to 12 atoms): 548 to 607 s each on 8 vCPUs (AMD EPYC, Intel Xeon).", "vibrations by B3LYP-D4 in C-PCM water, in PySCF, 4 runs (11 to 17 atoms): 150 to 213 s each on 16 vCPUs (AMD EPYC).", "relaxation of the lowest candidates by B3LYP-D4 in C-PCM water, in PySCF, 4 runs (7 to 17 atoms): 66 to 276 s each on 4 vCPUs (AMD EPYC, Intel Xeon).", "def2-TZVPD single points in PySCF, in four functionals in SMD water, and in ωB97M-V also in C-PCM and a vacuum, 6 runs (7 to 17 atoms): 109 to 608 s each on 4 vCPUs (AMD EPYC, Intel Xeon).", "search by a learned potential (OrbMol-v2) plus a model of solvation, 2 runs (7 to 8 atoms): 157 to 161 s each on 4 vCPUs (AMD EPYC).", "vibrations by B3LYP-D4 in C-PCM water, in PySCF, 2 runs (7 to 8 atoms): 68 to 79 s each on 4 vCPUs (AMD EPYC)."]}